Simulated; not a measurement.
{"formula": "Rb3Cr2Br9", "space_group": "P6_3/mmc", "property": "electric field gradients and quadrupole couplings", "method": {"name": "r²SCAN+U+rVV10 (U = 1 eV on Cr)", "program": "dft", "known_error": "In our tests on 74 crystals, none a known magnet or with a U, 83 quadrupole couplings lay typically 10% from the measured ones, but small ones can be far off, and in four salts with nearly degenerate d orbitals Fe's Mössbauer splittings were mostly 1.6 to 3 times too large."}, "notes": ["The gradients are for atoms at rest. Vzz is the tensor's principal value of largest size. A coupling is the size of eQVzz/h, for the isotope's tabulated quadrupole moment Q (Stone, IAEA, INDC(NDS)-0833, 2021). A site's number counts its element's sites in the structure's order.", "The gradients are those of the magnetic state, whose order, uneven filling of the orbitals or slight distortion can give a site a gradient or an asymmetry that the structure's symmetry forbids. Where it makes a site's atoms differ, the largest is given. An NQR line leaves out the hyperfine field of that order, which would split it.", "The remaining notes are on the crystal's structure and ground state.", "In our tests on five chlorides and bromides, the gap in r²SCAN with a U was up to 1.5 eV too narrow.", "r²SCAN+U+rVV10 can choose the wrong magnetic order, or give one to a crystal that really has none."], "structure": {"cell": {"a": 7.3, "c": 18.439}, "sites": [["Rb", "2b", 0, 0, 0.25], ["Rb", "4f", "1/3", "2/3", 0.0698], ["Cr", "4f", "1/3", "2/3", 0.6611], ["Br", "6h", 0.5078, 0.0156, 0.25], ["Br", "12k", 0.1709, 0.3418, 0.5888]], "relaxed_in": "r²SCAN+U+rVV10 (U = 1 eV on Cr)", "starting_structure": "a guess, made by putting other elements into another crystal's structure, and relaxing or resizing it with learned potentials"}, "values": {"sites": {"Rb1": {"Vzz_1e21_V_per_m2": -1.16, "asymmetry": 0.0, "isotope": "87Rb", "quadrupole_coupling_size_MHz": 3.76, "highest_NQR_line_MHz": 1.88}, "Rb2": {"Vzz_1e21_V_per_m2": 1.83, "asymmetry": 0.0, "isotope": "87Rb", "quadrupole_coupling_size_MHz": 5.9, "highest_NQR_line_MHz": 2.95}, "Cr": {"Vzz_1e21_V_per_m2": -0.115, "asymmetry": 0.19, "isotope": "53Cr", "quadrupole_coupling_size_MHz": 0.418, "highest_NQR_line_MHz": 0.21}, "Br1": {"Vzz_1e21_V_per_m2": -21.6, "asymmetry": 0.29, "Vzz_axis": "at right angles to c", "isotope": "79Br", "quadrupole_coupling_size_MHz": 161, "highest_NQR_line_MHz": 81.6}, "Br2": {"Vzz_1e21_V_per_m2": 27.4, "asymmetry": 0.03, "Vzz_axis": "towards a neighbouring Cr", "isotope": "79Br", "quadrupole_coupling_size_MHz": 204, "highest_NQR_line_MHz": 102}}}, "ground_state": {"method": "r²SCAN+U+rVV10", "program": "dft", "energy_above_hull_meV_per_atom": 0, "magnetic_order": "antiferromagnetic"}, "notes_on_the_results": {"notes": ["By Löwdin's projections, Br1's p orbital along the axis of Vzz holds 1.94 electrons, and the two across it 1.76 each on average; Br2's p orbital along the axis of Vzz holds 1.65 electrons, and the two across it 1.93 each on average. These counts move charge from anions to cations, so they compare only between sites with like neighbours, and to about 0.03 electron. In our tests such counts followed large changes of a gradient, but not always those of about 10%.", "The remaining notes are on the crystal's structure and ground state.", "The crystal's relaxation began in space group P6_3mc with 28 atoms in the primitive cell, and ended within 0.03 Å of the higher symmetry of space group P6_3/mmc."]}, "run_times": {"this_property": ["r²SCAN+U+rVV10 single point with electric field gradients (56 atoms, 36 k-points, spin-polarised): 8.8 min on 16 vCPUs (Intel Xeon).", "r²SCAN+U+rVV10 single point (56 atoms, 36 k-points, spin-polarised): 11 min on 16 vCPUs (Intel Xeon).", "Together these used 5.2 vCPU-hours."]}}